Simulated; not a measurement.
{"formula": "La2RuGa2", "space_group": "C2/m", "property": "optical response and colour of a metal", "method": {"name": "r²SCAN", "program": "dft", "known_error": "In our tests on 21 metals, its reflectance near 633 nm missed the measured one by 4 percentage points in the median, but by 19 to 28 in copper, TiN and AuAl₂, and in an earlier test by 38 in VN."}, "notes": ["The spectrum is that of independent particles, without local fields or spin–orbit coupling. The free electrons' damping isn't calculated, but taken as 0.1 eV. The transitions between bands are smeared by 0.1 eV, and their lifetimes, which would smooth peaks and dips, are left out.", "A reflectance is a flat surface's at normal incidence, and the colour is that of its mirror reflection in daylight. They and ε are means over polarisations. The film is free-standing and has that mean ε, and the sunlight is AM1.5G. The sphere is far smaller than the wavelength, and a value for a range is a mean over photon energy.", "r²SCAN misplaces the f levels of La, so the transitions from or to them are unreliable.", "The lowest plasmon is taken as the first energy at which ε₁ rises through zero with an ε₂ under 2, or under 5 if that zero is sharp. The strongest peak of energy loss can lie far higher. Over 8 eV ε₁ often grazes zero, so the plasmon can be many eV wide, and another zero could have counted. Its energy hasn't been tested against measurement."], "values": {"unscreened_plasma_energy_of_free_electrons_eV": 2.0, "least_unscreened_plasma_energy_over_polarisations_eV": 1.84, "polarisation_of_plasmon_and_onset": "in the direction in which the crystal conducts best", "lowest_plasmon_eV": 12.83, "interband_onset_eV": null, "reflectance_percent": {"450 nm": 53, "550 nm": 54, "633 nm": 55, "650 nm": 55}, "permittivity_at_633_nm": {"ε1": 0.5, "ε2": 22}, "interband_ε2": {"0.5 eV": 58, "0.75 eV": 43, "1 eV": 41, "1.25 eV": 34, "1.5 eV": 29, "2 eV": 21, "3 eV": 13, "5 eV": 7.1}, "colour_CIELAB": {"L*": 79, "a*": -2, "b*": 1, "C*": 2}, "sunlight_absorbed_by_an_opaque_piece_percent": 43, "daylight_through_a_10_nm_film_percent": 21, "width_of_hyperbolic_range_eV": 0.0, "absorption_of_a_small_sphere_in_water_um2_per_um3": {"400 to 700 nm": 15, "700 to 1350 nm": 4.5}, "mean_interband_ε2_from_800_to_2500_nm": 39}, "structure": {"cell": {"a": 10.57, "b": 4.641, "c": 10.498, "beta": 115.31}, "sites": [["La", "4i", 0.0902, 0, 0.3857], ["La", "4i", 0.3299, 0, 0.8286], ["Ru", "4i", 0.3436, 0, 0.1156], ["Ga", "4i", 0.0893, 0, 0.9361], ["Ga", "4i", 0.3892, 0, 0.3755]], "relaxed_in": "r²SCAN", "starting_structure": "a calculated one from the Alexandria database"}, "ground_state": {"method": "r²SCAN", "program": "dft", "energy_above_hull_meV_per_atom": 56, "magnetic_order": "none"}, "notes_on_the_results": {"notes": ["The free electrons' plasma energy is 2.00 eV (2.2 at 6° from a, 1.9 nearly perpendicular to the ab plane and 1.8 along b). The plasmon is given for light polarised in the direction in which the crystal conducts best. That polarisation's ε₁ first rises through zero at 0.26 eV, but with an ε₂ of 104 that is too damped to count as a plasmon. The lowest zero that is sharp, or has little loss, is the plasmon at 12.83 eV.", "For light polarised in the direction in which the crystal conducts best, the ε₂ of the transitions between bands is already over 1 at 0.3 eV, the lowest energy that is looked at, so no onset is given. A clear window, in which it stays under 1 just above the plasmon, is looked for only where the plasmon lies under 5 eV.", "At 633 nm, depending on the polarisation, the reflectance runs from 50 to 57%, a contrast of 6 points by the unrounded values.", "The absorption of a small sphere of it in water has no strong, clear peak between 0.5 and 5 eV, but rises to 69 μm² per μm³ by 5 eV. The sphere's plasmon needs ε₁ near −3.5 and a small ε₂.", "From 1.32 eV to 1.94 eV, ε₁ is negative for one polarisation and positive for another, and that is the widest of several such stretches. But to count as hyperbolic it has to be larger in size than ε₂ in both, and no such range is 0.05 eV wide. Within that stretch it comes nearest at 1.76 eV, where ε is −2.0 + 23i along a and 2.4 + 27i along b."]}, "run_times": {"this_property": ["r²SCAN single point with independent-particle optics (10 atoms, 288 k-points, 144-point k-mesh for the optics, 189 bands, k·p interpolation between the k-points): 55 s on 16 vCPUs (AMD EPYC)."]}}